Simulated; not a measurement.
{"formula": "Ta2Cr3Ga", "space_group": "R-3m", "property": "magnetic ground state among collinear orders", "method": {"name": "r²SCAN", "program": "dft", "known_error": "On metals of V to Ni other than oxides and halides in our tests, it told rightly whether a magnet has a net moment or is an antiferromagnet in 82 of 96, made strong magnets' net moments 14% too large on average, and gave moments to 13 of 22 that have no magnetic order. Its competing phases and elements may have used any of our builds. Put on one zero, their energies agreed within 0.13 meV per atom in nine of ten, but about one magnetic run in fifty ended in another state."}, "notes": ["The values leave out spin–orbit coupling.", "r²SCAN puts the magnetic metals Cr, Fe and Co too low in energy beside many of their compounds, so one that has been made can seem unstable, most of all where that element is among its competing phases."], "structure": {"cell": {"a": 4.817, "c": 12.466}, "sites": [["Ta", "6c", 0, 0, 0.3779], ["Cr", "9d", 0.5, 0, 0.5], ["Ga", "3a", 0, 0, 0]], "relaxed_in": "r²SCAN", "starting_structure": "a calculated one from the Alexandria database"}, "values": {"magnetic_order": "none", "kind_of_order_is_decided_in_this_method": true, "net_moment_μB_per_formula_unit": 0.0}, "ground_state": {"method": "r²SCAN", "program": "dft", "energy_above_hull_meV_per_atom": 88}, "notes_on_the_results": {"notes": ["No lower state came from starting with parallel or opposed spins."]}}